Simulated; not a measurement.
{"formula": "Rb2Np2PuSe6", "space_group": "C2/m", "property": "Bader charges", "method": {"name": "r²SCAN+rVV10, with Bader's analysis of the density", "program": "our DFT code", "known_error": "In our tests on over 100 crystals, our DFT code's and VASP's mean charges of an element differed by 0.01 e in the median, and by about 0.3 e at most, in perchlorates, where our DFT code's match a calculation with all the electrons."}, "notes": ["A Bader charge is not an oxidation state: in a salt it's usually smaller, and in an alloy it also counts how the atoms share the space.", "Our own script averages the atoms' charges, and gives any maximum of the density on a bond between two like atoms of a non-metal or metalloid to those atoms.", "Electrons between the atoms, as in an electride, count as an atom's unless the density has a maximum there.", "The values leave out spin–orbit coupling.", "The remaining notes are on the crystal's structure and ground state.", "A partly filled 5f shell has several states in r²SCAN, and a calculation can end in one that is up to 0.1 eV per atom above the lowest, with another gap and another ranking of the magnetic orders.", "The ground state's moments on neptunium and plutonium are the spins alone, without the orbital moments that spin–orbit coupling brings. The real moments on neptunium and plutonium, and their order, may be quite different, or they may vanish.", "r²SCAN+rVV10 can give a metal moments that are too large, or that the real one lacks, and can choose the wrong order."], "structure": {"cell": {"a": 7.33, "b": 12.65, "c": 8.371, "beta": 106.83}, "sites": [["Rb", "4g", 0, 0.167, 0], ["Np", "4h", 0, 0.3334, 0.5], ["Pu", "2c", 0, 0, 0.5], ["Se", "4i", 0.266, 0, 0.305], ["Se", "8j", 0.2319, 0.165, 0.6955]], "relaxed_in": "r²SCAN+rVV10", "starting_structure": "a calculated one from the Alexandria database"}, "values": {"mean_charges_e": {"Rb": 0.81, "Np": 1.84, "Pu": 1.77, "Se": -1.18}, "mean_basin_volumes_Å3": {"Rb": 29.6, "Np": 21.7, "Pu": 21.0, "Se": 38.6}}, "ground_state": {"method": "r²SCAN+rVV10", "program": "our DFT code", "energy_above_hull_meV_per_atom": 7, "magnetic_order": "antiferromagnetic"}, "notes_on_the_results": {"notes": ["The basins leave out 4% of the cell, where the density is under 0.001 electrons per bohr³.", "The remaining notes are on the crystal's structure and ground state.", "r²SCAN puts the filled 5f levels of neptunium and plutonium too high and the empty ones too low, which can close a gap."]}, "run_times": {"this_property": ["Our DFT code, r²SCAN+rVV10 single point with Bader charges, with its SCF unconverged (44 atoms, 80 k-points, spin-polarised): 60 min on 32 vCPUs (Intel Xeon).", "Our DFT code, r²SCAN+rVV10 single point with Bader charges, out of memory (44 atoms, 80 k-points, spin-polarised): 2 s on 32 vCPUs (Intel Xeon).", "Our DFT code, r²SCAN+rVV10 single point with Bader charges (44 atoms, 80 k-points, spin-polarised): 1.7 h on 32 vCPUs (Intel Xeon).", "Together these used 87 vCPU-hours."]}}